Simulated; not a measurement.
{"formula": "BaHo2CuO5", "space_group": "Pnma", "property": "relaxed structure and ground state", "method": {"name": "PBE+D3", "program": "our DFT code", "in_general": "The crystal is relaxed with density functional theory in our DFT code, a plane-wave PAW code, using PBE+D3, with spin. That is PBE, a GGA functional, with the D3(BJ) correction for dispersion forces. DFT starts from a learned potential's guess (PET-MAD or PET-OMat) where that lies near the starting structure, and from the starting structure too where the guess goes far. A few collinear magnetic orders are tried wherever a moment survives, and the relaxation keeps the starting symmetry unless such an order lowers it. All this is at 0 K, for perfectly ordered crystals, without zero-point energy, spin–orbit coupling or a Hubbard U.", "caveats": ["Holding 4f in the core can leave false steps in formation energy against La and Lu, which keep it in the valence. We haven't measured them in PBE+D3. A frozen 4f shell overstates the lanthanides' contraction. In our r²SCAN tests against measured cells, insulators' volumes were typically 2% too large with Pr or Nd and 1 to 2% too small with Dy to Tm, against 0.5% too large with Y, La or Lu.", "Our PAW files hold the 4f electrons of Ho in the core, as those of a trivalent ion, so its 4f moments and levels are left out unless a method treats that shell by name."]}, "notes": ["Ho is calculated as trivalent, with its 4f electrons held in the core, so their moment and levels are left out. Its PAW file is pslibrary's, regenerated by Quantum ESPRESSO 7.5's atomic code with an added f projector that was set by agreement with VASP.", "Holding 4f in the core can leave false steps in formation energy against La and Lu, which keep it in the valence. We haven't measured them in PBE+D3. A frozen 4f shell overstates the lanthanides' contraction. In our r²SCAN tests against measured cells, insulators' volumes were typically 2% too large with Pr or Nd and 1 to 2% too small with Dy to Tm, against 0.5% too large with Y, La or Lu."], "structure": {"cell": {"a": 12.108, "b": 5.639, "c": 7.119}, "sites": [["Ba", "4c", 0.095, 0.25, 0.0697], ["Ho", "4c", 0.2123, 0.25, 0.6148], ["Ho", "4c", 0.4258, 0.25, 0.8973], ["Cu", "4c", 0.3392, 0.25, 0.2834], ["O", "4c", 0.4004, 0.25, 0.5825], ["O", "8d", 0.067, 0.5054, 0.6636], ["O", "8d", 0.2272, 0.0031, 0.3565]], "relaxed_in": "PBE+D3", "starting_structure": "a measured one from the Crystallography Open Database", "before_relaxation": {"space_group": "Pnma", "cell": {"a": 12.182, "b": 5.663, "c": 7.134}, "sites": [["Ba", "4c", 0.0952, 0.25, 0.0696], ["Ho", "4c", 0.2116, 0.25, 0.6162], ["Ho", "4c", 0.426, 0.25, 0.8957], ["Cu", "4c", 0.3405, 0.25, 0.287], ["O", "4c", 0.3996, 0.25, 0.5806], ["O", "8d", 0.0672, 0.5073, 0.666], ["O", "8d", 0.2278, 0.004, 0.3562]]}}, "values": {"volume_Å3_per_atom": 13.5, "density_g_per_cm3": 8.35, "formation_energy_eV_per_atom": -2.793, "band_gap_eV": 0.85, "least_direct_gap_eV": 0.85, "magnetic_order_without_4f_moments": "antiferromagnetic", "net_spin_moment_without_4f_moments_μB_per_formula_unit": 0.0, "largest_atomic_spin_moment_without_4f_moments_μB": 0.54}, "measured": ["Measured at an unlisted temperature: a = 12.182 Å, b = 5.663 Å and c = 7.134 Å (Salinas-Sanchez et al., Journal of Solid State Chemistry, 1992; COD 1006052). The relaxed volume is 1.2% smaller. In the measured cell, the relaxed fractional coordinates put every atom within 0.03 Å of its measured place."], "notes_on_the_results": {"notes": ["Relaxed BaHo₂CuO₅: space group Pnma, 36 atoms in the primitive cell, 13.50 Å³ per atom, 8.35 g/cm³", "Neighbours: Ba has 11 O at 2.59 to 3.25 Å. Ho1 has 7 O at 2.29 to 2.35 Å. Ho2 has 7 O at 2.26 to 2.36 Å and 1 Cu at 2.94 Å. Cu has 5 O (2 at 1.98, 2 at 2.01 and 1 at 2.25 Å) and 2 Ho at 2.82 and 2.94 Å [CuO₅ square pyramid]. O1 has 1 Cu at 2.25 Å, 2 Ho at 2.26 and 2.29 Å and 3 Ba (1 at 2.59 and 2 at 2.82 Å). O2 and O3 have 1 Cu at 1.98 to 2.01 Å, 3 Ho at 2.28 to 2.36 Å and 2 Ba at 2.94 to 3.25 Å. The shortest Ba–Cu distance is 3.27 Å, Ho–Ho 3.28 Å, Ba–Ho 3.54 Å and Ba–Ba 3.77 Å.", "Formation energy: −2.793 eV per atom, from bcc Ba (space group Im-3m), hcp Ho (space group P6_3/mmc), fcc Cu (space group Fm-3m) and O₂ molecules.", "Magnetism: antiferromagnetic, with no net moment. Spins are opposed in half of the Cu–Cu pairs at 5.03 Å and in all at 5.64 Å. The spins form alternating (011) layers, 4.4 Å apart. The moments within atomic spheres, whose radii are about 0.4 of each atom's shortest bond and so grow with it, are Cu ±0.54, O2 ±0.09, O3 ±0.09 μB. Ho's 4f moment is left out, since its 4f electrons are held in the core.", "This is the lowest state found from 14 collinear starts. On the structure relaxed from parallel spins, rougher runs with fewer k-points give the states these energies in meV per Cu, by the share of Cu–Cu pairs that are opposed: this order (half at 5.03 Å, half at 5.71 Å, none at 6.07 Å and all at 7.12 Å), −20; half at 5.03 Å, half at 5.71 Å, none at 6.07 Å and none at 7.12 Å, −20; none at 5.03 Å, all at 5.71 Å, all at 6.07 Å and none at 7.12 Å, −16.7; all at 5.03 Å, none at 5.71 Å, all at 6.07 Å and none at 7.12 Å, −13.9; parallel, 0. With the full k-points, and relaxed only where that promised a gain, this state lies 21 meV per Cu below parallel spins. Relaxing this order promised next to no gain, so its structure is the one to which the parallel start relaxed. The list leaves out further states, from −13.9 up.", "Band gap (PBE+D3): 0.85 eV, direct. That is in the zone of the magnetic cell, which is twice as large as the crystal's primitive cell and folds its bands."]}, "run_times": {"this_calculation": ["The learned potential PET-OMat, first guess at the structure, which DFT may not use (36 atoms): 11 s on 4 vCPUs (AMD EPYC).", "Our DFT code, PBE+D3 single point, 11 runs (36 atoms): from 25 s (24 k-points, light settings) to 1.9 min (24 k-points, spin-polarised) on 4 vCPUs (Intel Xeon), summing to 14 min.", "Our DFT code, PBE+D3 single point, 12 runs (spin-polarised): from 18 s (72 atoms, 15 k-points, light settings) to 3.6 min (72 atoms, 48 k-points) on 16 vCPUs, summing to 11 min.", "Our DFT code, PBE+D3 relaxation (36 atoms, 40 k-points, spin-polarised, 8 steps): 4.0 min on 16 vCPUs (Intel Xeon).", "Our DFT code, PBE+D3 single point with band energies, 3 runs (72 atoms, 48 k-points, spin-polarised): from 2.4 min (bands at 10 k-points) to 8.0 min (bands at 47 k-points) on 16 vCPUs, summing to 15 min.", "s-dftd3, D3 dispersion energies at several volumes (36 atoms): 1 s on 4 vCPUs (AMD EPYC).", "Together these used 9.1 vCPU-hours."]}}